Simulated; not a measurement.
{"formula": "Ta6Mn5Fe", "space_group": "Immm", "property": "altermagnetism and spin splitting", "method": {"name": "r²SCAN", "program": "dft", "known_error": "Its classing of a given order agreed with a second analysis for all 137 antiferromagnets in our tests, so it is as sure as the calculated order and structure."}, "notes": ["In the calculated order, spins are opposed in all of the Fe–Fe pairs at 4.31 Å and in none at 6.10 Å. The real crystal's pattern can be another.", "The values leave out spin–orbit coupling.", "The remaining notes are on the crystal's structure and ground state.", "r²SCAN puts the magnetic metals Cr, Fe and Co too low in energy beside many of their compounds, so one that has been made can seem unstable, most of all where that element is among its competing phases.", "r²SCAN can give a metal moments that are too large, or that the real one lacks, and can choose the wrong order."], "values": {"is_altermagnet": false, "largest_spin_moment_within_a_sphere_μB": 1.32}, "structure": {"cell": {"a": 4.308, "b": 6.095, "c": 12.916}, "sites": [["Ta", "4g", 0, 0.2486, 0], ["Ta", "8l", 0, 0.2505, 0.333], ["Mn", "2b", 0, 0.5, 0.5], ["Mn", "4i", 0, 0, 0.1666], ["Mn", "4j", 0.5, 0, 0.3337], ["Fe", "2c", 0.5, 0.5, 0]], "relaxed_in": "r²SCAN", "starting_structure": "a calculated one from the Alexandria database"}, "ground_state": {"method": "r²SCAN", "program": "dft", "energy_above_hull_meV_per_atom": 21, "magnetic_order": "antiferromagnetic"}, "notes_on_the_results": {"notes": ["It isn't an altermagnet, since a translation takes one spin's atoms to the other's, which makes the two spins' bands the same at every k-point. None of the orders that were searched is one."]}}